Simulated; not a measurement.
{"material": "amorphous SiO₂/largely crystalline HfO₂ with an oxide layer of 50% Nb and 50% Sc, at 10.9×10¹⁴ cations/cm²", "family": "thinner and thicker dipole layers between amorphous silica and largely crystalline hafnia", "design": {"dopant": "Nb", "codopant": "Sc", "share": 50, "cations": 12}, "added_cations_1e14_per_cm2": {"Nb": 5.44, "Sc": 5.44}, "method": "Learned potentials made this structure. NEP89 quenched the two films, and PET-MAD relaxed them, and then, with every mass set to 25 u, melted the middle of the stack at 5000 K, held it at 3200 K for 4.5 ps, cooled it to 1400 K in 9 ps and then to 100 K, and relaxed it. r²SCAN at 500 eV (PAW, Γ point, dipole correction) then relaxed it for up to 12 steps, towards 0.12 eV/Å. Atoms tagged 0 stayed where the potentials put them, and those tagged 2 moved as one body. The undoped stacks' and crystalline oxides' values were calculated beforehand in the DFT code, with the same PAW files. A threshold shift is the vacuum step of a blank, which is the same stack with a layer of HfO₂, less this stack's. The blank's layer has as many cations as this one. What HSE06 adds to the blank is taken from a blank with eight. No cell was tested for whether bonds still join the silica to the hafnia.", "check_against_measurements": "At this dose the method failed its check. With La, Al and Y, mean shifts from the blank were 0.37 V off, where predicting no shift gives 0.29, though the three came out in the measured order. From the stack with no layer, which wasn't the check's zero, they were 0.20 V off. The measured values were interpolated or scaled from other doses, and the other elements and quantities are unchecked at this one. No measured shift was compared for Nb. Measured with Sc alone, in other stacks: −0.05 V for a whole film of its oxide, with fixed charge taken out (Adachi et al., ECS Transactions 11(4), 157, 2007).", "limits": "There is no silicon channel, gate metal or fixed charge, and the layer was put at the interface by hand. The potentials have no explicit long-range electrostatics. PET-MAD's energies favour large dipoles more than r²SCAN's do, so it probably exaggerates differences between layers. The slab's free faces can set its gap. The melt's height is fixed by an assumed volume for each oxide, which the added thickness mostly repeats.", "note": "This is one small glass. Its step scatters from glass to glass by 0.6 to 1.2 V, depending on the layer, so only the mean of many is a prediction. A state's shares are as the DFT code divides it among the atoms, and another division would give other shares.", "zero_of_the_shifts": "The blank only adds HfO₂ to HfO₂, which should shift nothing, yet its vacuum step lies 0.41 ± 0.05 V from that of the stack with no layer, for an unknown cause. So the zero of these shifts is unsure by about that much, and those from the blank were mostly more negative than the measured ones. This layer's mean shift is negative from the blank and positive from the stack with no layer, so the calculation doesn't show which way it moves a threshold.", "threshold_shift_of_all_cells_V": {"mean": -0.199, "standard_error": 0.065, "cells": 128, "mean_from_the_stack_with_no_layer": 0.211}, "r2SCAN": {"vacuum_step_hafnia_less_silica_eV": -0.931, "slab_gap_eV": 3.292, "highest_filled_state_shares": {"O": 0.94, "Si": 0.0, "Hf": 0.03, "Sc": 0.01, "Nb": 0.02}, "lowest_empty_state_shares": {"O": 0.31, "Si": 0.0, "Hf": 0.02, "Sc": 0.03, "Nb": 0.64}, "threshold_shift_V": -1.007, "largest_force_left_eV_per_angstrom": 0.297, "dopants": {"Nb": {"effective_coordination_number": 4.83, "oxygen_bond_angstrom": 1.931, "share_of_its_oxygens_on_Si": 0.15, "share_of_its_oxygens_on_Hf": 0.38}, "Sc": {"effective_coordination_number": 4.98, "oxygen_bond_angstrom": 2.071, "share_of_its_oxygens_on_Si": 0.36, "share_of_its_oxygens_on_Hf": 0.32}}, "Si_O_Si_bridges": 43, "oxygens_on_one_Si": 10, "O_O_bonds": 0}, "structure_from_the_learned_potentials": {"cell_angstrom": [10.5, 10.5, 31.0], "elements": "O O Si O O O O Si O O O Si O O O Si O Si Si O O O O O O O Si O Si Si O O O Si O O Si O Si O Si O O O O Si O O Si O Si O O O O Si O O Si O O Si Si O O Si Si O Si Si O O O Hf O Hf O Hf Hf Hf Hf Hf O O O O O Hf O O O O O O O Hf O Hf O Hf O Hf O O Hf O Hf O Hf O O O Hf O O O O Hf O O O O O Hf O Hf Hf O O O Hf O Hf O O O O Hf O Hf O O O O O O O O Sc Sc O O O O O O O Nb Nb O Sc O O Nb O O Nb O Sc O O O O Nb Sc O Sc Nb O O", "tags": "011101100111100111110100110110010101000001100110000011000111101100001101111222121222221211121211222122211122121111222122121211211211111122222121111111111111111111111111111111111111", "positions_angstrom": [[8.967, 6.445, 8.519], [2.349, 0.916, 11.954], [1.143, 1.874, 11.256], [4.839, 6.798, 10.136], [9.405, 0.626, 8.405], [6.993, 3.46, 13.235], [9.138, 5.003, 10.642], [9.169, 3.607, 6.65], [5.308, 5.463, 5.691], [5.059, 2.121, 14.262], [10.117, 7.014, 11.902], [8.688, 6.296, 11.544], [3.796, 1.657, 16.669], [7.286, 8.563, 8.283], [1.901, 3.538, 7.932], [2.861, 9.871, 11.584], [9.067, 0.119, 11.276], [2.04, 4.29, 9.335], [9.786, 10.447, 9.821], [2.692, 9.542, 10.005], [4.008, 9.13, 7.772], [3.624, 4.681, 9.474], [6.119, 5.39, 8.124], [0.86, 5.498, 9.192], [4.971, 7.423, 12.875], [9.701, 3.183, 15.671], [3.455, 10.267, 8.767], [7.173, 0.829, 13.194], [5.032, 7.005, 14.483], [6.698, 5.622, 6.572], [3.082, 10.198, 5.61], [0.611, 0.822, 10.151], [2.336, 0.606, 7.943], [7.692, 10.222, 12.012], [7.866, 4.524, 6.225], [4.458, 10.065, 11.74], [9.377, 0.523, 6.778], [7.292, 7.122, 6.216], [1.704, 3.716, 6.329], [3.676, 7.601, 5.476], [1.979, 0.696, 6.349], [10.18, 5.736, 16.535], [5.392, 5.058, 11.942], [3.804, 6.419, 7.656], [4.608, 0.813, 9.29], [4.488, 1.033, 15.339], [5.465, 1.994, 11.588], [8.884, 2.026, 6.326], [8.414, 7.812, 9.193], [9.402, 3.874, 8.235], [4.685, 5.792, 8.847], [0.396, 0.261, 6.201], [1.674, 3.232, 10.522], [5.75, 5.531, 14.468], [2.661, 4.949, 5.766], [9.754, 5.168, 9.14], [0.123, 4.007, 5.968], [4.653, 6.204, 17.279], [6.145, 2.112, 13.068], [8.846, 9.179, 15.761], [7.832, 7.333, 10.63], [7.172, 8.71, 6.649], [6.5, 4.982, 13.133], [2.873, 6.171, 11.928], [8.358, 9.813, 6.28], [4.127, 9.036, 6.155], [3.829, 6.07, 6.073], [2.122, 2.226, 5.773], [4.48, 6.39, 11.685], [5.286, 0.593, 10.779], [5.762, 9.239, 5.983], [9.668, 8.846, 9.477], [7.434, 1.829, 21.345], [7.27, 3.006, 19.667], [0.754, 10.249, 14.866], [4.013, 9.552, 23.989], [0.511, 5.671, 25.469], [2.26, 1.715, 25.092], [3.934, 8.584, 20.046], [7.508, 4.308, 23.999], [5.848, 5.914, 21.355], [2.261, 6.968, 25.097], [9.251, 5.718, 23.517], [7.513, 8.116, 25.524], [9.249, 0.467, 23.506], [0.511, 8.113, 25.52], [3.954, 9.81, 21.825], [0.51, 4.305, 23.994], [7.474, 9.866, 21.856], [2.21, 9.781, 19.894], [7.458, 7.175, 21.674], [5.764, 8.437, 23.708], [3.931, 3.743, 18.211], [2.26, 5.717, 23.514], [0.515, 7.162, 21.388], [0.521, 8.611, 19.978], [7.508, 2.863, 25.522], [7.51, 9.554, 23.989], [9.257, 3.191, 23.705], [9.236, 5.938, 21.407], [9.26, 8.438, 23.705], [0.509, 9.553, 23.99], [7.505, 0.421, 25.463], [2.307, 4.594, 20.032], [7.477, 8.644, 20.169], [0.505, 9.849, 21.822], [9.256, 1.717, 25.091], [5.759, 3.191, 23.708], [2.245, 0.688, 21.41], [5.762, 5.72, 23.515], [0.509, 1.855, 21.648], [4.037, 7.095, 21.442], [0.657, 3.31, 20.2], [4.012, 1.874, 21.749], [4.012, 0.418, 25.462], [2.262, 3.188, 23.702], [0.511, 2.861, 25.514], [9.267, 0.755, 21.38], [5.758, 0.468, 23.504], [4.011, 8.112, 25.519], [7.675, 4.599, 21.687], [2.261, 8.438, 23.705], [5.864, 7.272, 19.622], [5.762, 6.967, 25.102], [0.847, 3.088, 17.985], [3.996, 3.336, 20.262], [5.758, 1.714, 25.092], [9.245, 9.781, 19.981], [4.06, 4.622, 21.886], [0.502, 0.42, 25.462], [5.675, 0.73, 21.451], [5.478, 1.89, 19.623], [2.268, 6.022, 21.366], [10.338, 0.514, 17.439], [6.006, 7.945, 15.43], [0.478, 4.591, 21.902], [7.507, 5.671, 25.479], [9.259, 6.968, 25.101], [4.007, 2.86, 25.521], [4.011, 4.304, 23.996], [2.258, 0.465, 23.509], [2.332, 7.278, 19.45], [4.01, 5.67, 25.471], [7.545, 6.557, 17.407], [7.697, 8.952, 12.969], [10.423, 8.167, 18.05], [5.665, 9.873, 19.962], [0.356, 2.174, 12.608], [7.211, 9.494, 14.813], [2.396, 8.938, 14.708], [5.776, 0.191, 15.885], [8.843, 7.124, 19.669], [9.364, 2.302, 19.759], [2.338, 2.071, 19.871], [0.683, 5.025, 13.597], [7.839, 5.85, 12.827], [3.36, 0.221, 14.506], [5.891, 7.505, 17.554], [2.586, 3.19, 17.191], [1.836, 2.891, 15.253], [1.491, 1.328, 14.009], [2.172, 8.766, 12.521], [3.542, 7.219, 15.055], [0.506, 4.406, 15.381], [6.71, 10.348, 10.712], [4.292, 8.658, 17.979], [9.125, 5.839, 18.102], [5.809, 4.434, 19.968], [2.818, 7.046, 17.292], [0.918, 7.501, 14.389], [7.021, 9.15, 18.06], [7.463, 1.668, 18.041], [8.294, 4.139, 18.126], [10.493, 9.431, 16.581], [9.369, 2.273, 17.557], [1.903, 8.702, 16.6], [5.97, 0.37, 18.028], [1.215, 6.724, 12.827], [2.144, 4.984, 16.54], [10.038, 5.044, 19.672]]}, "structure_after_r2SCAN": {"cell_angstrom": [10.5, 10.5, 31.0], "elements": "O O Si O O O O Si O O O Si O O O Si O Si Si O O O O O O O Si O Si Si O O O Si O O Si O Si O Si O O O O Si O O Si O Si O O O O Si O O Si O O Si Si O O Si Si O Si Si O O O Hf O Hf O Hf Hf Hf Hf Hf O O O O O Hf O O O O O O O Hf O Hf O Hf O Hf O O Hf O Hf O Hf O O O Hf O O O O Hf O O O O O Hf O Hf Hf O O O Hf O Hf O O O O Hf O Hf O O O O O O O O Sc Sc O O O O O O O Nb Nb O Sc O O Nb O O Nb O Sc O O O O Nb Sc O Sc Nb O O", "tags": "011101100111100111110100110110010101000001100110000011000111101100001101111222121222221211121211222122211122121111222122121211211211111122222121111111111111111111111111111111111111", "positions_angstrom": [[8.967, 6.445, 8.519], [2.433, 0.957, 11.928], [1.197, 1.878, 11.246], [4.885, 6.822, 10.097], [9.405, 0.626, 8.405], [7.097, 3.53, 13.184], [9.147, 5.001, 10.641], [9.169, 3.607, 6.65], [5.308, 5.463, 5.691], [5.124, 2.241, 14.14], [10.24, 6.958, 11.915], [8.786, 6.313, 11.556], [4.167, 1.722, 16.71], [7.286, 8.563, 8.283], [1.901, 3.538, 7.932], [2.959, 9.919, 11.584], [9.117, 0.19, 11.231], [2.042, 4.301, 9.331], [9.838, 10.451, 9.799], [2.745, 9.544, 10.025], [4.008, 9.13, 7.772], [3.626, 4.69, 9.472], [6.119, 5.39, 8.124], [0.86, 5.498, 9.192], [5.095, 7.501, 12.8], [9.927, 3.24, 15.519], [3.455, 10.267, 8.767], [7.237, 0.896, 13.092], [5.129, 7.099, 14.4], [6.698, 5.622, 6.572], [3.082, 10.198, 5.61], [0.672, 0.809, 10.146], [2.336, 0.606, 7.943], [7.74, 10.275, 11.929], [7.866, 4.524, 6.225], [4.55, 10.145, 11.745], [9.377, 0.523, 6.778], [7.292, 7.122, 6.216], [1.704, 3.716, 6.329], [3.676, 7.601, 5.476], [1.979, 0.696, 6.349], [10.374, 5.957, 16.363], [5.491, 5.122, 11.931], [3.804, 6.419, 7.656], [4.608, 0.813, 9.29], [4.678, 1.149, 15.264], [5.567, 2.07, 11.487], [8.884, 2.026, 6.326], [8.414, 7.812, 9.193], [9.402, 3.874, 8.235], [4.685, 5.792, 8.847], [0.396, 0.261, 6.201], [1.694, 3.236, 10.504], [5.859, 5.637, 14.455], [2.661, 4.949, 5.766], [9.754, 5.168, 9.14], [0.123, 4.007, 5.968], [4.748, 6.619, 17.354], [6.234, 2.201, 12.97], [9.033, 9.249, 15.617], [7.901, 7.344, 10.653], [7.172, 8.71, 6.649], [6.599, 5.055, 13.124], [2.974, 6.228, 11.916], [8.358, 9.813, 6.28], [4.127, 9.036, 6.155], [3.829, 6.07, 6.073], [2.122, 2.226, 5.773], [4.564, 6.442, 11.656], [5.351, 0.643, 10.736], [5.762, 9.239, 5.983], [9.68, 8.851, 9.463], [7.679, 2.284, 21.127], [7.495, 3.367, 19.389], [0.927, 10.349, 14.767], [4.27, 10.042, 23.752], [0.768, 6.161, 25.232], [2.517, 2.206, 24.856], [4.199, 9.009, 19.859], [7.766, 4.798, 23.762], [6.091, 6.37, 21.15], [2.518, 7.458, 24.86], [9.508, 6.208, 23.281], [7.77, 8.606, 25.287], [9.506, 0.958, 23.269], [0.768, 8.604, 25.283], [4.198, 10.274, 21.595], [0.768, 4.795, 23.758], [7.746, 10.35, 21.625], [2.477, 10.225, 19.647], [7.679, 7.653, 21.522], [6.021, 8.928, 23.472], [4.298, 4.044, 17.902], [2.517, 6.207, 23.277], [0.72, 7.594, 21.124], [0.814, 9.031, 19.753], [7.765, 3.353, 25.285], [7.767, 10.044, 23.753], [9.514, 3.682, 23.469], [9.437, 6.364, 21.182], [9.517, 8.928, 23.469], [0.767, 10.043, 23.754], [7.762, 0.911, 25.227], [2.558, 4.997, 19.744], [7.715, 9.059, 19.962], [0.79, 10.309, 21.592], [9.514, 2.208, 24.855], [6.016, 3.682, 23.471], [2.503, 1.12, 21.158], [6.019, 6.21, 23.279], [0.838, 2.302, 21.292], [4.254, 7.551, 21.277], [0.85, 3.779, 19.88], [4.181, 2.338, 21.444], [4.269, 0.908, 25.226], [2.519, 3.679, 23.466], [0.768, 3.351, 25.278], [9.515, 1.174, 21.136], [6.015, 0.959, 23.267], [4.268, 8.603, 25.283], [7.89, 5.068, 21.533], [2.518, 8.928, 23.468], [6.042, 7.71, 19.473], [6.019, 7.457, 24.865], [0.881, 3.482, 17.741], [4.296, 3.805, 19.989], [6.016, 2.204, 24.856], [9.514, 10.133, 19.79], [4.29, 5.083, 21.628], [0.76, 0.911, 25.225], [5.931, 1.194, 21.229], [5.703, 2.297, 19.412], [2.501, 6.434, 21.125], [10.542, 0.646, 17.302], [6.047, 8.137, 15.289], [0.751, 5.042, 21.641], [7.765, 6.161, 25.243], [9.517, 7.459, 24.865], [4.265, 3.351, 25.285], [4.268, 4.795, 23.76], [2.515, 0.956, 23.273], [2.588, 7.685, 19.29], [4.268, 6.161, 25.234], [7.662, 6.896, 17.158], [7.775, 9.01, 12.879], [10.577, 8.307, 17.945], [5.941, 10.288, 19.801], [0.457, 2.214, 12.614], [7.381, 9.614, 14.701], [2.569, 9.032, 14.654], [6.027, 0.356, 15.705], [8.851, 7.392, 19.441], [9.576, 2.646, 19.546], [2.654, 2.5, 19.284], [1.051, 5.104, 13.729], [7.942, 5.917, 12.853], [3.497, 0.335, 14.523], [6.016, 7.931, 17.398], [2.867, 3.19, 17.293], [2.116, 2.898, 15.401], [1.655, 1.482, 14.024], [2.318, 8.81, 12.532], [3.622, 7.245, 14.954], [0.762, 4.48, 15.506], [6.762, 10.381, 10.628], [4.638, 9.267, 17.804], [9.22, 6.192, 17.865], [6.082, 4.855, 19.76], [2.842, 7.036, 17.184], [0.965, 7.684, 14.358], [7.274, 9.471, 17.883], [7.66, 1.943, 17.858], [8.465, 4.458, 17.885], [10.658, 9.553, 16.433], [9.573, 2.431, 17.383], [2.068, 8.8, 16.535], [6.094, 0.684, 17.845], [1.34, 6.786, 12.881], [2.374, 5.098, 16.564], [10.179, 5.415, 19.455]]}, "run_times": ["melt and quench of 2 cells with the learned potential PET-MAD, 64 runs (180 atoms): 2,268 to 5,567 s each on 4 vCPUs (AMD EPYC, Intel Xeon).", "r²SCAN relaxation, 128 runs (180 atoms): 93 to 1,139 s each on 16 vCPUs (AMD EPYC, Intel Xeon).", "HSE06 single point, 4 runs (180 atoms): 490 to 1,133 s each on 16 vCPUs (AMD EPYC, Intel Xeon)."]}